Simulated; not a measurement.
{"formula": "Zr5NiRu4", "space_group": "P4/mmm", "property": "relaxed structure and formation energy", "method": {"name": "r²SCAN", "program": "dft", "known_error": "On magnetic metals in our tests, it missed measured formation enthalpies by 0.08 eV per atom and volumes by 2% on average. Its competing phases and elements may have used any of our builds. Put on one zero, their energies agreed within 0.13 meV per atom in nine of ten, but about one magnetic run in fifty ended in another state."}, "notes": ["A learned potential took the relaxation's first steps, and DFT finished it. No distortion of lower symmetry was looked for, except any that an order of spins or orbitals brings, so the crystal may be unstable against one.", "The hull is built from a list of measured and predicted phases of these elements, in the same method. Most of those were relaxed by a learned potential and then loosely by DFT, which in a few left the potential's cell as it was.", "In our tests the cohesive energies of 22 transition metals missed by 0.4 eV per atom on average, and a compound carries its elements' errors in proportion.", "The states at the Fermi level are averaged over about 0.1 eV.", "A label such as Zr1 counts that element's sites, in the structure's order.", "The formation energy is relative to ω-Zr (lower in r²SCAN than its usual form), ferromagnetic fcc Ni and hcp Ru.", "Our list of phases has no other structure of this formula, so none was compared.", "r²SCAN can give a metal moments that are too large, or that the real one lacks, and can choose the wrong order."], "structure": {"cell": {"a": 3.253, "c": 16.206}, "sites": [["Zr", "1a", 0, 0, 0], ["Zr", "2g", 0, 0, 0.2018], ["Zr", "2g", 0, 0, 0.4029], ["Ni", "1d", 0.5, 0.5, 0.5], ["Ru", "2h", 0.5, 0.5, 0.1009], ["Ru", "2h", 0.5, 0.5, 0.3025]], "relaxed_in": "r²SCAN", "before_relaxation": {"source": "a calculated one from the Alexandria database", "space_group": "P4/mmm", "cell": {"a": 3.26, "c": 16.429}, "sites": [["Zr", "1a", 0, 0, 0], ["Zr", "2g", 0, 0, 0.2015], ["Zr", "2g", 0, 0, 0.4028], ["Ni", "1d", 0.5, 0.5, 0.5], ["Ru", "2h", 0.5, 0.5, 0.1008], ["Ru", "2h", 0.5, 0.5, 0.3017]]}}, "values": {"formation_energy_eV_per_atom": -0.631, "energy_above_hull_meV_per_atom": 36, "cohesive_energy_eV_per_atom": 6.46, "band_gap_eV": 0.0, "states_at_fermi_level_per_eV_per_atom": 0.31, "unenhanced_sommerfeld_coefficient_mJ_per_K2_per_mol_of_atoms": 0.73, "density_g_per_cm3": 8.9, "volume_Å3_per_atom": 17.15, "magnetic_order": "antiferromagnetic", "kind_of_order_is_decided_in_this_method": true, "net_moment_μB_per_formula_unit": 0.0, "dimensions_of_bonding": 3, "is_polar": false, "nearest_neighbours_Å": {"Zr–Ni": 2.79, "Zr–Ru": 2.82}, "neighbours": {"Zr1": "8 Ru at 2.82 Å and 6 Zr (4 at 3.25 and 2 at 3.27 Å)", "Zr2": "8 Ru at 2.82 Å and 6 Zr (4 at 3.25, 1 at 3.26 and 1 at 3.27 Å)", "Zr3": "4 Ni at 2.79 Å, 4 Ru at 2.82 Å and 6 Zr (1 at 3.15, 4 at 3.25 and 1 at 3.26 Å)", "Ni": "8 Zr at 2.79 Å, 2 Ru at 3.20 Å and 4 Ni at 3.25 Å", "Ru1": "8 Zr at 2.82 Å and 6 Ru (4 at 3.25 and 2 at 3.27 Å)", "Ru2": "8 Zr at 2.82 Å, 1 Ni at 3.20 Å and 5 Ru (4 at 3.25 and 1 at 3.27 Å)"}, "lowest_mixture_of_other_formulas": [{"formula": "ZrRu", "space_group": "Pm-3m", "share_of_atoms": 0.8, "formation_energy_eV_per_atom": -0.72, "structure_is_from": "the Materials Project"}, {"formula": "ZrNi", "space_group": "Cmcm", "share_of_atoms": 0.2, "formation_energy_eV_per_atom": -0.456, "structure_is_from": "the Materials Project"}], "energy_above_that_mixture_meV_per_atom": 36}, "run_times": {"relaxation_and_ground_state": ["The learned potential PET-OMat, first guess at the structure, which DFT may not use (10 atoms): 11 s on 4 vCPUs (AMD EPYC).", "r²SCAN single point, 4 runs (10 atoms): from 12 s (50 k-points, spin-polarised) to 39 s (484 k-points, spin-polarised) on 4 vCPUs (AMD EPYC), summing to 84 s.", "r²SCAN single point, 7 runs (spin-polarised): from 14 s (20 atoms, 128 k-points, light settings) to 81 s (40 atoms, 64 k-points, light settings) on 16 vCPUs, summing to 3.4 min.", "r²SCAN relaxation, 2 runs (spin-polarised, 5 steps): 16 s (10 atoms, 256 k-points) and 26 s (20 atoms, 128 k-points) on 16 vCPUs (AMD EPYC).", "r²SCAN single point with band energies (20 atoms, 256 k-points, bands at 91 k-points, spin-polarised): 53 s on 16 vCPUs (AMD EPYC).", "Together these used 87 vCPU-minutes."]}}